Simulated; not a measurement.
{"formula": "YBiSe3", "space_group": "P2_1/m", "property": "point defect", "of": {"defect": "V on Y's site"}, "method": {"name": "r²SCAN+rVV10 supercell at one k-point, searched from several starting structures in PBEsol, corrected for its size, and set against HSE06's band edges", "program": "VASP 6.6.1, with our DFT code for the band edges and the permittivity, and pydefect 0.10.1 for the correction", "known_error": "Twenty-nine levels of Ti to Cu, nearly all in tetrahedral semiconductors, were 0.2 eV from measured ones on average, but both in gaps of over 3.5 eV were 0.8 too high; formation energies were 0.5 eV off for Schottky and Frenkel pairs, nearly all in halides, and a like calculation of neutral oxygen vacancies was 0.8 eV off."}, "notes": ["Charges from +2 to −4 were calculated, in a supercell of 50 atoms whose images lie 10.9 Å apart. There, at one mean-value k-point, away from Γ, VASP relaxed 37 defect structures with PBEsol, and then, with r²SCAN+rVV10, the best at each charge that the defect held. A relaxation stops, often at its first step in the second functional, once it is predicted to gain under 4 meV more in the first or 8 meV in the second, and that gain is counted. One that runs out of steps may have up to 50 meV left. The size correction (after Kumagai and Oba) uses a static permittivity of 12 to 38 by axis.", "Where V has a partly filled d or f shell, its levels are less sure, since r²SCAN misplaces such a shell.", "Only the nearest neighbours are listed, so longer bonds may be left out.", "The remaining notes are on the crystal's structure and ground state.", "Without spin–orbit coupling, the gap in r²SCAN+rVV10 of a compound of Pb, Bi or Po can be far wider than the real one, as it is in PbTe and Bi₂Te₃.", "With spin–orbit coupling a gap in r²SCAN+rVV10 is usually too narrow, so it needn't be nearer the real one than the gap without."], "caution": "Some of these results are doubtful; see the notes after them.", "values": {"host_band_gap_eV": 1.92, "stable_charges": [1, 0, -1], "transition_levels": [{"charges": "+1/0", "above_valence_band_eV": 0.27, "below_conduction_band_eV": 1.65}, {"charges": "0/-1", "above_valence_band_eV": 0.94, "below_conduction_band_eV": 0.97}], "formation_energy_with_fermi_level_at_valence_band_top_eV": {"+2": 0.49, "+1": 0.48, "0": 0.75, "-1": 1.69}, "formation_energy_with_fermi_level_in_mid_gap_eV": 0.73, "growth_for_these_energies": {"favours_the_defect": "most", "chemical_potentials_from_elements_at_0_K_eV": {"V": -1.94, "Y": -4.89}, "in_equilibrium_with": ["the phases into which the crystal would decompose, in its place", "solid Y₂Se₃ from the Materials Project", "solid V₅Se₈ from the Materials Project", "solid V₃Se₄ from the Materials Project"]}, "unpaired_electrons": {"+1": 1, "0": 2, "-1": 3}, "capture_of_a_carrier": {"charge_before": 0, "captures": "electron", "zero_phonon_line_eV": 0.97, "relaxation_energy_eV": 0.31, "mean_phonon_energy_meV": 20, "huang_rhys_factor": 15.9, "classical_barrier_to_nonradiative_capture_eV": 0.35, "emission_peak_if_radiative_eV": 0.66, "emission_width_at_300_K_eV": 0.31}}, "structure": {"cell": {"a": 7.117, "b": 4.118, "c": 10.389, "beta": 100.81}, "sites": [["Y", "2e", 0.235, 0.25, 0.4784], ["Bi", "2e", 0.3505, 0.25, 0.8555], ["Se", "2e", 0.5559, 0.25, 0.3531], ["Se", "2e", 0.748, 0.25, -0.0154], ["Se", "2e", 0.9761, 0.25, 0.6638]], "relaxed_in": "r²SCAN+rVV10", "starting_structure": "a calculated one from the Alexandria database"}, "ground_state": {"method": "r²SCAN+rVV10", "program": "our DFT code", "energy_above_hull_meV_per_atom": 36, "magnetic_order": "none"}, "notes_on_the_results": {"notes": ["Aligned by the mean electrostatic potential, HSE06's valence-band top lies 0.17 eV below r²SCAN+rVV10's, and its conduction-band bottom 0.11 eV above r²SCAN+rVV10's, whose gap is 1.64 eV with the supercell's settings. These values leave out spin–orbit coupling, which narrows the ground state's gap by 0.78 eV. Unless it is said below, a deep level stays put while those edges move, so its depth changes by that edge's shift.", "At a charge of +1, with one unpaired electron and 80% of the atoms' spin on one V, it has 6 Se at 2.46 to 2.84 Å, where Y had 6 Se at 2.80 to 2.92 Å. At a charge of 0, with two unpaired electrons and 92% of the atoms' spin on one V, it has 6 Se at 2.57 to 2.78 Å, where Y had 6 Se at 2.80 to 2.92 Å. At a charge of −1, with three unpaired electrons and 93% of the atoms' spin on one V, it has 6 Se at 2.67 to 2.81 Å, where Y had 6 Se at 2.80 to 2.92 Å.", "These energies put the crystal 36 meV per atom above its competing phases of other formulas, so it is taken as level with them, which narrows the chemical potentials' range or fixes them.", "At a charge of 0 the defect can capture an electron from the conduction-band bottom, which frees 0.97 eV. The atoms then move, by 2.4 amu^½ Å in mass-weighted distance, and give 0.31 eV to phonons, so the emission peaks at 0.66 eV. Of that relaxation, 0.13 eV is the correction for the cell's size, mostly for the ions' polarisation beyond it. The motion and its forces are only those within the cell. By the forces that set off that motion, the phonons' mean energy is 20 meV, and so the Huang–Rhys factor is 16. That makes the band 0.18 eV wide at half its height in the cold, and 0.31 eV at 300 K. The two states' parabolas cross 0.35 eV up, which is the classical barrier to capture without light. Any error in HSE06's gap passes into these energies. Stiff modes rule the phonons' mean energy, so the Huang–Rhys factor is a lower bound. This isn't the light of a transition within V's own d or f shells, which wasn't calculated. In our tests in GaN, this method's emission peaks were 0.15 to 0.9 eV too low.", "With the Fermi level at the valence-band top, the formation energy is 5.52 eV at a charge of −2 and 10.58 eV at −4. By these runs those charges are never stable, and in a larger cell the defect may not keep them.", "With the Fermi level less than 0.23 eV below the conduction-band bottom its energy is below zero, so it would form until it had pushed the Fermi level back."]}, "run_times": {"this_property": ["Our DFT code, r²SCAN single point, 2 runs (10 atoms): 10 s (36 k-points) and 18 s (144 k-points) on 4 vCPUs (AMD EPYC).", "Our DFT code, r²SCAN single point with band energies (10 atoms, 36 k-points, bands at 89 k-points): 8 s on 16 vCPUs (AMD EPYC).", "Our DFT code, r²SCAN single point with band energies, 2 runs (10 atoms, 36 k-points): 14 s (bands at 19 k-points) and 16 s (bands at 41 k-points) on 4 vCPUs (AMD EPYC).", "Our DFT code, HSE06 single point with band energies (10 atoms, 36 k-points, bands at 5 k-points): 2.4 min on 16 vCPUs (AMD EPYC).", "Our DFT code, r²SCAN single point with band energies (10 atoms, 72 k-points, bands at 4 k-points): 16 s on 4 vCPUs (AMD EPYC).", "Our DFT code, r²SCAN DFPT Γ-point phonons, permittivity and Born charges with their ground state (10 atoms, 48 k-points, further k-points of its own for the field's response): 1.7 min on 16 vCPUs (AMD EPYC).", "pydefect, finite-size charge corrections, 39 runs: 2 to 4 s each on 4 vCPUs, summing to 1.7 min.", "Its runs, timed or not, include those on the perfect crystal, and any on an element, but not those behind its hull of competing phases."]}}